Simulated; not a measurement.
{"formula": "LaAl(PO4)2", "space_group": "P-3", "property": "lattice thermal conductivity", "of": {"temperature_K": 300}, "method": {"name": "the phonons' Boltzmann equation with three-phonon, four-phonon and isotope scattering, and wave-like tunnelling between branches, on forces from r²SCAN", "program": "The DFT code, phono3py 4.13 and FourPhonon 1.3, with our own scripts for the force constants", "known_error": "In our test of r²SCAN near 300 K on 44 crystals that are bonded in three dimensions, it lay typically 13% above single crystals' measured values and 50% above polycrystals', and one in ten was off by a factor of 2."}, "notes": ["The crystal is taken as perfectly ordered, and any mixing of its elements on one kind of site, as in a solid solution, would usually lower the conductivity, and greatly if their masses differ widely.", "The conductivity is a mean over directions, for the perfect lattice as it is at 0 K, whether or not that survives to this temperature.", "The force constants were fitted to the forces in 118 randomly displaced supercells, with Born charges found by perturbation theory with r²SCAN.", "The strongest bonds set the cubic forces' share, which says little of a loosely held atom.", "The carriers' medians are weighted by the heat that each mode carries, and that of the free path needn't be the product of the other two. These medians follow whichever modes still carry the heat, so more scattering can raise them.", "Branches are counted from the lowest at each wavevector.", "The phonons' mesh has 847 wavevectors, and a listed mode's share of the heat is that of all its equivalent wavevectors together. The modes nearest Γ also stand for the longer waves that the mesh misses, so their shares, and those of the lowest frequencies, depend on the mesh. The four-phonon rates are sampled at random, so the lifetime and share of a mode that is scattered mostly that way can be far off.", "Tunnelling between branches is in the conductivity, and is left out of the shares of the heat and of the medians.", "An element's sites are numbered in the order in which the structure lists them.", "Wavevectors q are in the reciprocal axes of the conventional cell.", "The remaining notes are on the crystal's structure and ground state.", "The gap in r²SCAN is typically 20 to 30% too narrow, by our tests."], "values": {"conductivity_W_per_m_K": 3.2, "conductivity_by_axis_W_per_m_K": {"a": 3.5, "b": 3.5, "c": 2.4}, "isotopically_pure_conductivity_W_per_m_K": 3.2, "conductivity_in_100_nm_grains_W_per_m_K": 2.8, "conductivity_by_axis_within_one_100_nm_grain_W_per_m_K": {"a": 3.2, "b": 3.2, "c": 2.1}, "frequency_below_which_heat_is_carried_in_100_nm_grains_cm-1": {"50%": 169, "90%": 448}, "percent_of_heat_by_the_lowest_three_branches_in_100_nm_grains": 36, "lattice_thermal_diffusivity_mm2_per_s": 1.4, "isochoric_heat_capacity_MJ_per_m3_K": 2.29, "heat_carriers": {"median_free_path_nm": 2.6, "median_speed_km_per_s": 2.9, "median_lifetime_ps": 0.92, "percent_of_heat_capacity_that_carries_half_the_heat": 7.1}, "frequency_below_which_heat_is_carried_cm-1": {"50%": 147, "90%": 438}, "percent_of_heat_by_frequency_cm-1": {"0 to 100": 42, "100 to 200": 23, "200 to 300": 15, "300 to 400": 7, "400 to 500": 8, "500 to 600": 3, "over 600": 2}, "percent_of_heat_by_branch": {"1": 11, "2": 17, "3": 15, "4": 4, "5": 5, "6": 4, "7 to 36": 44}, "modes_that_carry_the_most_heat": [{"branch": 2, "at": "q = (1/11, 0, 0)", "equivalent_wavevectors": 6, "frequency_cm-1": 30, "speed_km_per_s": 4.2, "lifetime_ps": 20, "percent_of_heat": 5.0}, {"branch": 3, "at": "q = (1/11, 0, 0)", "equivalent_wavevectors": 6, "frequency_cm-1": 42, "speed_km_per_s": 5.7, "lifetime_ps": 9.0, "percent_of_heat": 4.2}, {"branch": 1, "at": "q = (1/11, 0, 0)", "equivalent_wavevectors": 6, "frequency_cm-1": 28, "speed_km_per_s": 3.5, "lifetime_ps": 16, "percent_of_heat": 2.9}, {"branch": 3, "at": "q = (0, 0, 1/7)", "equivalent_wavevectors": 2, "frequency_cm-1": 49, "speed_km_per_s": 6.8, "lifetime_ps": 8.3, "percent_of_heat": 2.0}, {"branch": 1, "at": "q = (0, 1/11, 1/7)", "equivalent_wavevectors": 6, "frequency_cm-1": 36, "speed_km_per_s": 3.5, "lifetime_ps": 13, "percent_of_heat": 1.9}, {"branch": 3, "at": "q = (0, 1/11, 1/7)", "equivalent_wavevectors": 6, "frequency_cm-1": 64, "speed_km_per_s": 5.8, "lifetime_ps": 4.5, "percent_of_heat": 1.9}, {"branch": 2, "at": "q = (1/11, 0, 1/7)", "equivalent_wavevectors": 6, "frequency_cm-1": 37, "speed_km_per_s": 3.6, "lifetime_ps": 11, "percent_of_heat": 1.7}, {"branch": 1, "at": "q = (1/11, 0, 1/7)", "equivalent_wavevectors": 6, "frequency_cm-1": 36, "speed_km_per_s": 3.0, "lifetime_ps": 9.8, "percent_of_heat": 1.1}], "heat_capacity_weighted_anharmonic_linewidth_percent_of_frequency": 3.5, "cubic_forces_at_classical_thermal_displacements_percent_of_harmonic": 12, "four_phonon_percent_of_heat_carrying_phonons_scattering": 17, "tunnelling_percent_of_conductivity": 16}, "structure": {"cell": {"a": 4.871, "c": 6.766}, "sites": [["La", "1a", 0, 0, 0], ["Al", "1b", 0, 0, 0.5], ["P", "2d", "1/3", "2/3", 0.2596], ["O", "2d", "1/3", "2/3", 0.0325], ["O", "6g", 0.0856, 0.3329, 0.3266]], "relaxed_in": "r²SCAN", "starting_structure": "a calculated one from the Alexandria database"}, "ground_state": {"method": "r²SCAN", "program": "dft", "energy_above_hull_meV_per_atom": 24, "magnetic_order": "none"}, "notes_on_the_results": {"notes": ["The conductivity would be 20% higher without four-phonon scattering, and unchanged in the relaxation-time approximation.", "Our own correction for the longest sound waves, which phono3py's mesh samples poorly, gives 8% of the conductivity.", "The grains' walls are taken to scatter every phonon. The conductivity in grains includes 0.51 W/(m K) of tunnelling, which was calculated again with the walls' scattering added to the modes' widths. The values by axis within one grain include tunnelling.", "Tunnelling isn't calculated again for the mean values without four-phonon scattering and with one isotope of each element, but is held at 0.51 W/(m K).", "By the fitted force constants, the lowest optical mode at Γ is 81 cm⁻¹, moving the atoms mostly perpendicular to c, with 57% of its kinetic energy on La and 29% on O (18% on O1 and 11% on O2); and the lowest mode of the waves that double the cell, at A, is 38 cm⁻¹, moving the atoms mostly perpendicular to c, with 76% of its kinetic energy on La and 22% on O (17% on O2). Under 40 cm⁻¹ the fit can be off by tens of cm⁻¹, and can hide a weak instability. A mode can be low because its atoms are heavy, so these shares needn't show which atom is held most loosely.", "A separate calculation of its harmonic spectrum, by frozen waves, found no imaginary mode at its own wavevectors."]}, "run_times": {"this_property": ["Drawing of randomly displaced supercells: 2 s on 4 vCPUs (AMD EPYC).", "r²SCAN single point, 98 runs: from 10 s (36 atoms, 6 k-points) to 31 s (60 atoms, 6 k-points) on 4 vCPUs (AMD EPYC), summing to 30 min.", "r²SCAN single point, 24 runs: from 7 s (60 atoms, 2×2×2 k-mesh) to 12 s (48 atoms, 16 k-points) on 16 vCPUs (AMD EPYC), summing to 3.7 min.", "r²SCAN DFPT permittivity and Born charges with their ground state (12 atoms, 81 k-points, further k-points of its own for the field's response): 10 s on 16 vCPUs (AMD EPYC).", "phono3py and FourPhonon, phonon Boltzmann transport with three-phonon scattering and randomly sampled four-phonon processes, after a fit of force constants to given forces (12 atoms, 847 three-phonon q-points): 5.6 min on 16 vCPUs (AMD EPYC).", "Together these used 4.5 vCPU-hours."]}}